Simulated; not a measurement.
{"formula": "Ca2ScAlS5", "space_group": "Cmc2_1", "property": "relaxed structure and formation energy", "method": {"name": "r²SCAN", "program": "dft", "known_error": "On compounds other than oxides and halides in our tests, it missed measured formation enthalpies by 0.06 eV per atom and volumes by 1.6% on average. Its competing phases and elements may have used one too. Put on one zero, their energies agreed within 0.13 meV per atom in nine of ten, but about one magnetic run in fifty ended in another state."}, "notes": ["A learned potential took the relaxation's first steps, and DFT finished it. No distortion of lower symmetry was looked for, except any that an order of spins or orbitals brings, so the crystal may be unstable against one.", "The hull is built from a list of measured and predicted phases of these elements, in the same method. Most of those were relaxed by a learned potential and then loosely by DFT, which in a few left the potential's cell as it was.", "In our tests the cohesive energies of 22 transition metals missed by 0.4 eV per atom on average, and a compound carries its elements' errors in proportion.", "A label such as Ca1 counts that element's sites, in the structure's order.", "Our list of phases has no other structure of this formula, so none was compared.", "The gap in r²SCAN is typically 20 to 30% too narrow, by our tests."], "values": {"formation_energy_eV_per_atom": -2.042, "energy_above_hull_meV_per_atom": 28, "cohesive_energy_eV_per_atom": 4.99, "band_gap_eV": 2.22, "gap_is_direct": false, "least_direct_gap_eV": 2.33, "density_g_per_cm3": 2.73, "volume_Å3_per_atom": 21.1, "magnetic_order": "none", "dimensions_of_bonding": 3, "is_polar": true, "nearest_neighbours_Å": {"Al–S": 2.19, "Sc–S": 2.48, "Ca–S": 2.83}, "neighbours": {"Ca1": "8 S at 2.83 to 3.39 Å", "Ca2": "8 S (7 at 2.90 to 3.09 and 1 at 3.69 Å) [1 more S at 3.97 Å]", "Sc": "6 S at 2.48 to 2.74 Å [ScS₆ octahedron, uneven bonds, angles 83 to 95°]", "Al": "4 S (1 at 2.19, 1 at 2.27 and 2 at 2.28 Å) [AlS₄ tetrahedron, angles 102 to 117°]", "S1": "2 Al at 2.28 Å (111° apart), 1 Sc at 2.74 Å and 2 Ca at 3.11 and 3.69 Å", "S2": "2 Sc at 2.55 Å (95° apart) and 3 Ca (2 at 2.93 and 1 at 2.96 Å)", "S3": "1 Al at 2.27 Å, 2 Sc at 2.64 Å and 3 Ca (1 at 3.09 and 2 at 3.39 Å)", "S4": "1 Sc at 2.48 Å and 4 Ca (2 at 2.83 and 2 at 2.90 Å)", "S5": "1 Al at 2.19 Å and 4 Ca (2 at 2.92 and 2 at 2.93 Å)"}, "shortest_distances_of_other_pairs_Å": {"Sc–Al": 3.38, "Ca–Sc": 3.76, "Ca–Al": 3.76, "Ca–Ca": 3.77, "Sc–Sc": 3.77, "Al–Al": 3.77}, "lowest_mixture_of_other_formulas": [{"formula": "CaAl2S4", "space_group": "Fddd", "share_of_atoms": 0.389, "formation_energy_eV_per_atom": -1.638, "structure_is_from": "the Materials Project"}, {"formula": "CaSc2S4", "space_group": "Pnma", "share_of_atoms": 0.389, "formation_energy_eV_per_atom": -2.277, "structure_is_from": "the Materials Project"}, {"formula": "CaS", "space_group": "Fm-3m", "share_of_atoms": 0.222, "formation_energy_eV_per_atom": -2.461, "structure_is_from": "the Materials Project"}], "energy_above_that_mixture_meV_per_atom": 28}, "structure": {"cell": {"a": 3.767, "b": 16.714, "c": 12.063}, "sites": [["Ca", "4a", 0, 0.1108, 0], ["Ca", "4a", 0, 0.131, 0.3512], ["Sc", "4a", 0, 0.2111, 0.6424], ["Al", "4a", 0, 0.4412, 0.2402], ["S", "4a", 0, 0.0476, 0.6347], ["S", "4a", 0, 0.2879, 0.9995], ["S", "4a", 0, 0.311, 0.2926], ["S", "4a", 0, 0.3583, 0.6694], ["S", "4a", 0, 0.4973, 0.9006]], "relaxed_in": "r²SCAN", "before_relaxation": {"source": "a calculated one from the Alexandria database", "space_group": "Cmc2_1", "cell": {"a": 3.779, "b": 16.771, "c": 12.092}, "sites": [["Ca", "4a", 0, 0.1114, 0], ["Ca", "4a", 0, 0.1303, 0.3515], ["Sc", "4a", 0, 0.2117, 0.6426], ["Al", "4a", 0, 0.4408, 0.2396], ["S", "4a", 0, 0.048, 0.6332], ["S", "4a", 0, 0.2878, 0.9994], ["S", "4a", 0, 0.3104, 0.2928], ["S", "4a", 0, 0.3589, 0.6695], ["S", "4a", 0, 0.4978, 0.9008]]}}, "notes_on_the_results": {"notes": ["Through its 8 S, Ca1 shares faces with 3 Ca, edges with 3 Ca, 3 Sc and 2 Al, and corners with 4 Ca, 3 Sc and 2 Al. Through its 8 S, Ca2 shares faces with 3 Ca and 1 Sc, edges with 3 Ca and 2 Sc, and corners with 4 Ca, 2 Sc and 5 Al. Through its 6 S, Sc shares a face with 1 Ca, edges with 5 Ca, 2 Sc and 2 Al, and corners with 5 Ca. Through its 4 S, Al shares edges with 2 Ca and 2 Sc, and corners with 7 Ca and 2 Al (Al–S–Al 111°).", "The formation energy is relative to fcc Ca, hcp Sc (ferromagnetic in r²SCAN, unlike the real metal; the moments lower that metal by about 40 meV per Sc atom), fcc Al and orthorhombic S₈.", "No moments survive from a start with parallel spins.", "The band gap is indirect, from Γ to the zone-boundary point k = (0, 1, 0). The least direct gap lies at a point near k = (0, 0.67, 0). Here k is in the reciprocal axes of the conventional cell."]}, "run_times": {"relaxation_and_ground_state": ["The learned potential PET-MAD, first guess at the structure, which DFT may not use (18 atoms): 9 s on 4 vCPUs (Intel Xeon).", "r²SCAN single point, 2 runs (18 atoms): 35 s (24 k-points, spin-polarised) and 36 s (120 k-points) on 4 vCPUs (AMD EPYC).", "r²SCAN relaxation (18 atoms, 24 k-points, 8 steps): 42 s on 4 vCPUs (AMD EPYC).", "r²SCAN single point with band energies (18 atoms, 24 k-points, bands at 48 k-points): 14 s on 16 vCPUs (AMD EPYC).", "r²SCAN single point with band energies (18 atoms, 24 k-points, bands at 16 k-points): 24 s on 4 vCPUs (AMD EPYC).", "Together these used 13 vCPU-minutes."]}}